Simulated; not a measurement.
{"defect": "interstitial O", "place": "0.4 Å into the amorphous InGa₃Zn₂O₈ from interface 2, amorphous InGa₃Zn₂O₈ over amorphous HfO₂", "stack": "amorphous HfO₂ on amorphous InGa₃Zn₂O₈", "series": ["interstitial O in a stack of amorphous HfO₂ on amorphous InGa₃Zn₂O₈, by its depth at interface 2, amorphous InGa₃Zn₂O₈ over amorphous HfO₂"], "model": "The clean cell has 260 atoms and is 11.0 × 11.0 Å in the plane. It repeats 14 Å of amorphous InGa₃Zn₂O₈ and 12 Å of amorphous HfO₂, with no vacuum. The periodic stack has 14 Å of amorphous InGa₃Zn₂O₈ and 12 Å of amorphous HfO₂, with two abrupt interfaces and no hydrogen. Both glasses were melted and quenched together, with walls to keep their cations from mixing, on the learned potential NEP89, and then annealed on the learned potential PET-MAD, while a restraint kept the layers from polarising along the normal. This one was chosen from 8 that r²SCAN relaxed, by their energies, gaps, built-in fields and odd coordinations. It was quenched as InGaZnO₄, and Ga then replaced half of the In, evenly in depth and on the sites with fewer neighbours. r²SCAN aged it by keeping whichever of 601 local disturbances lowered it, and relaxed its atoms and its period at a fixed area. The glass rearranged on that replacement, with atoms moving by up to 2.3 Å, so a site may have other neighbours than in the InGaZnO₄ stack. It is one model of many possible local structures.", "method": "Plane-wave PAW DFT in our DFT code, with waves that fade out about a cutoff of 510 eV and end at 561, the one k-point (¼, ¼, ¼) and 0.01 eV of Gaussian smearing. The meta-GGA r²SCAN and the screened hybrid HSE06 each relaxed all the atoms, at a fixed lattice. The learned potential PET-MAD, which knows no charge, relaxed 120 starts near this site and proposed 32 forms. Rough neutral single points, and then the relaxed states' orbitals, suggested which charges could be stable with the Fermi level between about -0.2 and 4.5 eV on HSE06's scale below. No charge past ±4 was tried, nor past ±2 in a cell that differs from the clean one only by an O atom or an added H. r²SCAN relaxed the likeliest forms, and some that were built by rule, with the charge 0, −1 or −2. In each charge that it held, it also relaxed any new form among the lowest two that another learned potential found from those forms and 32 or more distortions. That search had two rounds, whose starts and forms are counted together, repeats included. The second had more and other distortions, and handed up to twice as many forms to r²SCAN. HSE06 relaxed the lowest of them and further starts, with the charge +1, 0, −1 or −2. Each charge's lowest state was then solved again, in every functional, with a free spin and a search for lower electronic states. A charge counts only if it stays at the defect. Its periodic images are removed by this study's own solution of Komsa and Pasquarello's model, with a Gaussian charge and a fitted dipole between layers of calculated permittivity, lined up at the far atoms. As a check, HSE06 relaxed each state again in a cell of twice the area, without that search. A layer's band edges are calculated apart, in the same functional on a k-mesh, and lined up by the potential at its inner atoms. They are the bulk material's, and lack a thin layer's confinement, though a monolayer's are those of the lone sheet. A crystal's have r²SCAN's shift from spin–orbit coupling, which nothing else has, and a glass's lie in the tails of its bands. No energy has vibrations or temperature.", "known_errors": "Against 10 measured levels of dangling bonds at Si and SiC under SiO₂, HSE06 was 0.58 eV off on average (28% of the gap). That failed our check, as it did no better between like cases than predicting no change. On Si its +1/0 levels were on average 0.31 eV too low (28%), and its 0/−1 levels 0.13 eV too high (12%). On SiC those of a C adatom over a second-layer C, which may not be the measured centre, were 2.01 eV too high (62%). Against 46 measured levels of main-group defects in bulk crystals, placed in the middle of such stacks' channels, HSE06 gave a value for 43, and was 0.13 eV off on average (7% of the gap). That missed our marks, but beat predicting no change between like cases. Against 24 measured levels of transition metals placed likewise, HSE06 was 0.18 eV off on average (13% of the gap). That passed our check. Against 9 measured levels in insulators, which are less surely assigned, HSE06 gave a value for 7, and was 0.54 eV off on average (8% of the insulator's calculated gap), mostly too low. That missed our marks, but beat predicting no change between like cases. Against 36 measured valence offsets at insulators, HSE06 was 0.73 eV off on average (36% of their size), mostly too low. That missed our marks, but beat predicting no change between like cases. HSE06's isotropic hyperfine couplings were a median of 22% from 9 measured ones. That missed our marks, but beat predicting no change between like cases. A 4×4 k-mesh moved r²SCAN's formation energies of seven defects by up to 0.03 eV (about 1%) in a stack on Si that is 12 Å wide, and a Si vacancy's by 0.18 eV (about 5%) in one of 11 Å. The search for forms had one round unless the method says two, and it can miss a lower one, above all in a glass. After one round, a harder search put some charge over 0.1 eV lower in r²SCAN in 18 of 70 random defects, by 0.55 eV on average (19% of those formation energies) and up to 1.3. After two, a third round did so in 8 of 50 others, by 0.47 eV on average (23% of those formation energies) and up to 1.0. A state with fewer than two unpaired electrons had our DFT code's light search for lower electronic states, and its standard one lowered none of 180 such states. In 139 defects, VASP's r²SCAN levels on the same structures differed by 0.02 eV on average (0.8% of the first layer's HSE06 gap).", "notes": ["In charge −1 the atoms ended in different forms in HSE06 and r²SCAN, so part of their difference is one of structure.", "A level within about 1 eV of an edge of amorphous InGa₃Zn₂O₈ may be that of a carrier which the glass traps by itself, beside the defect.", "In HSE06 the valence band of amorphous HfO₂ reaches into the gap of amorphous InGa₃Zn₂O₈, to 0.08 eV, so a level or a Fermi level under that lies in that band."], "conventions": "Edges, levels and orbitals count from each functional's own valence edge of amorphous InGa₃Zn₂O₈, where that layer comes nearest to the defect. A formation energy has the Fermi level there, and exchanges atoms with O₂ molecules. Atoms keep their numbers in the clean stack. The near atoms' places count from the defect's centre, with z across the layers. Each is at its periodic image nearest that, so a bond may cross the cell's edge. An IAO charge is an atom's charge in our DFT code's intrinsic atomic orbitals. A distortion includes any shift of whole layers against each other, which so small a cell can exaggerate.", "band_edges_eV": {"HSE06": {"amorphous InGa₃Zn₂O₈": {"valence": 0.0, "conduction": 2.86}, "amorphous HfO₂": {"valence": 0.08, "conduction": 5.63}}, "HISS": {"amorphous InGa₃Zn₂O₈": {"valence": 0.0, "conduction": 3.81}, "amorphous HfO₂": {"valence": 0.15, "conduction": 6.5}}, "TASK": {"amorphous InGa₃Zn₂O₈": {"valence": 0.0, "conduction": 2.71}, "amorphous HfO₂": {"valence": -0.08, "conduction": 5.24}}, "r²SCAN": {"amorphous InGa₃Zn₂O₈": {"valence": 0.0, "conduction": 1.71}, "amorphous HfO₂": {"valence": -0.06, "conduction": 4.38}}}, "lowest held charges as the Fermi level rises through the gap of amorphous InGa₃Zn₂O₈": {"HSE06": ["0", "−2"], "HISS": ["0", "−2"], "TASK": ["0", "−2"], "r²SCAN": ["0", "−2"]}, "charge_transition_levels": [{"charges": "0/−1", "eV": {"HSE06": 2.27, "HISS": 2.91, "TASK": 1.1, "r²SCAN": 1.12}, "against amorphous InGa₃Zn₂O₈": {"in the gap": ["HSE06", "HISS", "TASK", "r²SCAN"]}, "in_HSE06": {"both_charges_can_be_the_lowest": false, "note": "The two charges differ in their bonds, so the distortion and any relaxation energy include that rebonding, which may have a barrier.", "from the edges of amorphous InGa₃Zn₂O₈, eV": {"over_valence": 2.27, "under_conduction": 0.59}, "from the edges of amorphous HfO₂, eV": {"over_valence": 2.19, "under_conduction": 3.36}, "at the fixed atoms of charge −1": {"vertical_level_eV": 0.09, "relaxation_energy_eV": 2.18}, "eV in a cell of twice the area": 2.2}}, {"charges": "0/−2", "eV": {"HSE06": 1.93, "HISS": 2.5, "TASK": 0.87, "r²SCAN": 0.94}, "against amorphous InGa₃Zn₂O₈": {"in the gap": ["HSE06", "HISS", "TASK", "r²SCAN"]}, "in_HSE06": {"both_charges_can_be_the_lowest": true, "mass_weighted_distortion_angstrom_root_u": 11.3, "note": "The two charges differ in their bonds, so the distortion and any relaxation energy include that rebonding, which may have a barrier.", "from the edges of amorphous InGa₃Zn₂O₈, eV": {"over_valence": 1.93, "under_conduction": 0.93}, "from the edges of amorphous HfO₂, eV": {"over_valence": 1.86, "under_conduction": 3.7}, "eV in a cell of twice the area": 1.86}}, {"charges": "−1/−2", "eV": {"HSE06": 1.59, "TASK": 0.64, "r²SCAN": 0.76}, "against amorphous InGa₃Zn₂O₈": {"in the gap": ["HSE06", "HISS", "TASK", "r²SCAN"]}, "in_HSE06": {"both_charges_can_be_the_lowest": false, "mass_weighted_distortion_angstrom_root_u": 7.5, "note": "The two charges differ in their bonds, so the distortion and any relaxation energy include that rebonding, which may have a barrier.", "from the edges of amorphous InGa₃Zn₂O₈, eV": {"over_valence": 1.59, "under_conduction": 1.27}, "from the edges of amorphous HfO₂, eV": {"over_valence": 1.52, "under_conduction": 4.04}, "at the fixed atoms of charge −1": {"vertical_level_eV": 3.55, "relaxation_energy_eV": 1.95}, "at the fixed atoms of charge −2": {"vertical_level_eV": 0.22, "relaxation_energy_eV": 1.37}, "eV in a cell of twice the area": 1.51}}], "U = E(q+1) + E(q−1) − 2E(q), in eV, by q": {"−1": {"TASK": -0.46, "r²SCAN": -0.36}}, "charge_states": [{"charge": "0", "formation_energy_eV": {"HSE06": 0.62, "HISS": 0.51, "r²SCAN": 0.44}, "in_HSE06": {"net_spin_moment_mu_B": 0, "atoms": [{"atom": "O261", "bonds_angstrom": {"O61": 1.457, "Ga27": 1.93, "Hf150": 2.042}, "bond_angles_degrees": [76.5, 114.9, 154.6], "iao_charge": -0.38}, {"atom": "Ga27", "bonds_angstrom": {"O81": 1.89, "O181": 1.899, "O240": 1.926, "O261": 1.93, "O75": 2.008}, "iao_charge": 1.05, "iao_charge_in_the_clean_stack": 1.04}, {"atom": "O61", "bonds_angstrom": {"O261": 1.457, "Hf150": 2.214, "In39": 2.399, "Hf151": 2.662}, "bond_angles_degrees": [63.7, 89.6, 99.7, 102.9, 123.3, 136.0], "iao_charge": -0.45, "iao_charge_in_the_clean_stack": -0.79}], "new_bonds_angstrom": {"Ga27–O261": 1.93, "O61–Hf151": 2.66, "O61–O261": 1.46, "Hf150–O261": 2.04}, "broken_bonds_angstrom": {"Ga27–O61": 2.87}, "largest_move_of_a_host_atom_angstrom": {"within 5 Å": 0.93, "beyond": 0.29}, "localised_orbitals": [{"eV": -0.21, "spin": "both", "filling": 1.0, "share_on_the_near_atoms": 0.6, "largest_shares": {"O261": 0.22, "O61": 0.21, "O207": 0.04, "O181": 0.04}}], "included_correction_for_periodic_images_eV": 0.0, "near_atoms_angstrom": {"O261": [0.0, 0.0, 0.0], "O61": [-1.3, -0.4, -0.52], "Ga27": [0.15, -0.04, 1.92], "Hf150": [-0.09, 0.91, -1.82], "O75": [-0.35, -1.95, 1.55], "O207": [0.61, -2.12, -1.46], "O181": [-0.8, 1.6, 1.97], "O81": [1.87, 0.74, 1.88], "O225": [-1.59, 2.14, -0.8], "O74": [1.01, 2.55, -0.97], "Ga31": [0.48, -2.95, 0.16], "In39": [-2.7, 1.15, 0.65], "O108": [1.82, 0.42, -2.41], "O238": [2.97, -1.3, 0.25], "O100": [-0.82, -0.37, -3.26], "Hf149": [2.58, -1.43, -1.82], "Zn46": [3.42, 0.6, 0.59], "Hf151": [-1.6, -2.55], "O240": [-0.17, -0.58, 3.75]}}, "change of HSE06's formation energy in a cell of twice the area, eV": 0.01, "higher_forms_without_the_electronic_search": {"r²SCAN": [{"eV_higher": 0.04, "net_spin_moment_mu_B": 0, "new_bonds_angstrom": {"Ga27–O261": 1.9, "In39–O261": 2.26, "O61–O125": 1.5, "O61–Hf155": 2.36, "O61–Hf162": 2.12, "Hf150–O261": 1.99}, "broken_bonds_angstrom": {"Ga27–O61": 4.85, "In39–O61": 2.78, "O61–Hf150": 3.93, "O125–Hf155": 3.24}}, {"eV_higher": 0.11, "net_spin_moment_mu_B": 0, "new_bonds_angstrom": {"Ga27–O70": 2.16, "Ga27–O261": 1.93, "In39–O204": 2.49, "O61–Hf151": 2.45, "O61–O261": 1.49, "Hf150–O261": 2.04}, "broken_bonds_angstrom": {"Ga27–O61": 2.89, "In39–O181": 2.64, "Zn50–O70": 3.24}}, {"eV_higher": 0.66, "net_spin_moment_mu_B": 0, "new_bonds_angstrom": {"Ga27–O70": 2.02, "Ga27–O261": 1.93, "In39–O204": 2.31, "O61–Hf151": 2.82, "O81–O261": 1.49, "O106–Hf162": 2.67, "Hf150–O261": 2.49}, "broken_bonds_angstrom": {"Ga27–O81": 2.81, "In39–O181": 2.76, "Zn50–O70": 2.88}}, {"eV_higher": 0.78, "net_spin_moment_mu_B": 0, "new_bonds_angstrom": {"Ga31–O238": 2.15, "Ga35–O261": 1.98, "O238–O261": 1.48}, "broken_bonds_angstrom": {"Ga35–O238": 2.74, "Zn46–O238": 2.67}}, {"eV_higher": 0.84, "net_spin_moment_mu_B": 2, "new_bonds_angstrom": {"Ga27–O261": 1.94, "O61–Hf151": 2.3, "Hf150–O261": 2.07}, "broken_bonds_angstrom": {"Ga27–O61": 3.25}}, {"eV_higher": 0.93, "net_spin_moment_mu_B": 0, "new_bonds_angstrom": {"Zn43–O261": 1.96, "Zn46–O261": 1.97, "O81–O261": 1.48}, "broken_bonds_angstrom": {"Zn43–O81": 2.45, "Zn46–O81": 2.58}}]}}, {"charge": "−1", "formation_energy_eV": {"HSE06": 2.89, "HISS": 3.41, "r²SCAN": 1.56}, "in_HSE06": {"net_spin_moment_mu_B": 1, "atoms": [{"atom": "O261", "bonds_angstrom": {"Ga27": 1.855, "Hf150": 1.993}, "bond_angles_degrees": [149.6], "iao_charge": -0.57}, {"atom": "O61", "bonds_angstrom": {"Hf150": 2.114, "Hf151": 2.266, "In39": 2.366}, "bond_angles_degrees": [97.6, 100.9, 149.4], "iao_charge": -0.65, "iao_charge_in_the_clean_stack": -0.79}, {"atom": "Ga27", "bonds_angstrom": {"O261": 1.855, "O181": 1.899, "O81": 1.915, "O240": 1.977, "O75": 2.019}, "iao_charge": 1.04, "iao_charge_in_the_clean_stack": 1.04}], "new_bonds_angstrom": {"Ga27–O261": 1.86, "O61–Hf151": 2.27, "Hf150–O261": 1.99}, "broken_bonds_angstrom": {"Ga27–O61": 3.25}, "largest_move_of_a_host_atom_angstrom": {"within 5 Å": 1.3, "beyond": 0.29}, "hirshfeld_spins": {"O261": 0.5, "O61": 0.45}, "hyperfine_couplings_MHz": [{"atom": "O261", "isotope": "O-17", "isotropic": -57.9, "principal_values": [-233.3, 29.5, 30.1]}, {"atom": "O61", "isotope": "O-17", "isotropic": -65.2, "principal_values": [-218.3, 10.7, 11.9]}, {"atom": "Hf150", "isotope": "Hf-177", "isotropic": -26.6, "principal_values": [-27.4, -26.6, -25.7]}, {"atom": "O81", "isotope": "O-17", "isotropic": -6.9, "principal_values": [-15.6, -2.7, -2.6]}], "localised_orbitals": [{"eV": 3.25, "spin": "down", "filling": 0.0, "share_on_the_near_atoms": 0.91, "largest_shares": {"O261": 0.44, "O61": 0.39}}], "included_correction_for_periodic_images_eV": 0.03, "near_atoms_angstrom": {"O261": [0.43, 0.07, 0.02], "O61": [-1.54, -0.46, -0.83], "Ga27": [0.23, -0.02, 1.86], "Hf150": [-0.13, 0.84, -1.74], "O75": [-0.37, -1.92, 1.53], "O181": [-0.77, 1.59, 1.96], "O207": [0.61, -2.13, -1.48], "O225": [-1.6, 2.16, -0.78], "O81": [1.96, 0.79, 1.99], "O74": [0.98, 2.58, -1.0], "In39": [-2.68, 1.05, 0.6], "Ga31": [0.46, -2.92, 0.15], "O108": [1.82, 0.44, -2.45], "O238": [3.04, -1.29, 0.26], "Hf149": [2.56, -1.39, -1.82], "O100": [-0.75, -0.4, -3.33], "Zn46": [3.39, 0.63, 0.61], "Hf151": [-1.61, -2.02, -2.47], "O240": [-0.15, -0.57, 3.72]}}, "change of HSE06's formation energy in a cell of twice the area, eV": -0.06, "higher_forms_without_the_electronic_search": {"HSE06": [{"eV_higher": 0.05, "net_spin_moment_mu_B": 1, "new_bonds_angstrom": {"Ga27–O261": 1.98, "O61–Hf151": 2.15, "Hf149–O261": 2.68, "Hf150–O261": 2.12}, "broken_bonds_angstrom": {"Ga27–O61": 3.37}}]}}, {"charge": "−2", "formation_energy_eV": {"HSE06": 4.49, "HISS": 5.51, "r²SCAN": 2.32}, "in_HSE06": {"net_spin_moment_mu_B": 0, "atoms": [{"atom": "O261", "bonds_angstrom": {"Ga27": 1.898, "Hf150": 2.05, "Zn46": 2.291, "Hf149": 2.477}, "bond_angles_degrees": [80.1, 93.8, 93.9, 117.1, 134.7, 139.2], "iao_charge": -0.86}, {"atom": "Ga27", "bonds_angstrom": {"O81": 1.892, "O181": 1.896, "O261": 1.898, "O75": 1.908}, "bond_angles_degrees": [84.9, 95.3, 98.2, 106.5, 125.1, 135.8], "iao_charge": 1.02, "iao_charge_in_the_clean_stack": 1.04}, {"atom": "O61", "bonds_angstrom": {"Hf150": 2.063, "Hf151": 2.175, "In39": 2.253}, "bond_angles_degrees": [99.9, 102.6, 146.1], "iao_charge": -0.82, "iao_charge_in_the_clean_stack": -0.79}], "new_bonds_angstrom": {"Ga27–O261": 1.9, "Zn46–O261": 2.29, "O61–Hf151": 2.17, "Hf149–O261": 2.48, "Hf150–O261": 2.05}, "broken_bonds_angstrom": {"Ga27–O61": 3.13}, "largest_move_of_a_host_atom_angstrom": {"within 5 Å": 1.3, "beyond": 0.32}, "localised_orbitals": [{"eV": 0.51, "spin": "both", "filling": 1.0, "share_on_the_near_atoms": 0.66, "largest_shares": {"O261": 0.26, "O207": 0.23, "O81": 0.05, "O230": 0.04}}], "included_correction_for_periodic_images_eV": 0.18, "near_atoms_angstrom": {"O261": [1.13, 0.09, -0.18], "Ga27": [0.41, -0.04, 1.57], "O61": [-1.54, -0.44, -0.84], "Hf150": [-0.11, 0.8, -1.65], "O75": [-0.24, -1.83, 1.47], "O181": [-0.66, 1.51, 1.83], "O207": [0.59, -2.15, -1.49], "O225": [-1.61, 2.16, -0.77], "In39": [-2.69, 0.94, 0.51], "O74": [0.95, 2.64, -1.03], "Ga31": [-2.95, 0.13], "O81": [2.03, 0.78, 2.11], "O108": [1.78, 0.53, -2.58], "Hf149": [2.48, -1.27, -1.75], "Zn46": [3.24, 0.62, 0.55], "O100": [-0.74, -0.38, -3.31], "Hf151": [-1.66, -1.94, -2.41], "O238": [3.28, -1.39, 0.28]}}, "change of HSE06's formation energy in a cell of twice the area, eV": -0.14, "higher_forms_without_the_electronic_search": {"r²SCAN": [{"eV_higher": 0.3, "net_spin_moment_mu_B": 0, "new_bonds_angstrom": {"Ga27–O261": 1.93, "Zn46–O261": 2.16, "Hf149–O261": 2.2, "Hf150–O261": 2.09}, "broken_bonds_angstrom": {"Ga27–O240": 2.72}}, {"eV_higher": 0.42, "net_spin_moment_mu_B": 0, "new_bonds_angstrom": {"Zn43–O261": 1.97, "Zn46–O261": 1.91, "Zn49–O261": 1.99, "Hf148–O261": 2.08, "Hf166–O221": 2.48}, "broken_bonds_angstrom": {"Zn43–O69": 3.15, "Zn46–O99": 2.86}}]}}], "charges_tried_and_not_held": {"HSE06": {"+1": "the charge or a change of bonds went elsewhere in the stack"}}, "agreement_of_the_functionals": {"formation_energies_of_one_sign": "3 of 3"}, "run_times": ["r²SCAN relaxation in our DFT code, 24 runs (260 to 261 atoms): 197 to 1,749 s each on 16 vCPUs (AMD EPYC, AMD EPYC 9755, Intel Xeon, Intel Xeon 6975P-C, Intel Xeon Platinum 8488C).", "search of the defect's forms with the learned potential PET-MAD, 2 runs (261 atoms): 546 to 715 s each on 16 vCPUs (AMD EPYC).", "r²SCAN single point with a search for lower states in our DFT code, 4 runs (260 to 261 atoms): 201 to 481 s each on 32 vCPUs (AMD EPYC, Intel Xeon).", "r²SCAN rough single points on the proposed forms in our DFT code, 7 runs (261 atoms): 204 to 414 s each on 16 vCPUs (AMD EPYC, Intel Xeon, Intel Xeon Platinum 8488C).", "relaxations with a learned potential, and not DFT, 6 runs (261 atoms): 7 to 19 s each on one shared H100.", "HSE06 relaxation in our DFT code, 8 runs (260 to 261 atoms): 402 to 5,753 s each on 32 vCPUs (AMD EPYC, Intel Xeon).", "HSE06 single point with a search for lower states in our DFT code, 4 runs (260 to 261 atoms): 1,134 to 1,485 s each on 32 vCPUs (AMD EPYC).", "HSE06 relaxation in our DFT code, 4 runs (261 to 521 atoms): 74 to 161 s each on one H100.", "HISS single point with a search for lower states in our DFT code, 3 runs (261 atoms): 79 to 82 s each on one H100.", "HISS single point with a search for lower states in our DFT code (260 atoms): 1,857 s on 32 vCPUs (Intel Xeon).", "TASK single point with a search for lower states in our DFT code, 4 runs (260 to 261 atoms): 219 to 419 s each on 32 vCPUs (AMD EPYC, Intel Xeon).", "HSE06 single point with a search for lower states in our DFT code, 3 runs (261 atoms): 91 to 274 s each on one H100.", "HSE06 relaxation in our DFT code (520 atoms): 54 s on one H200."]}